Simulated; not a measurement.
{"formula": "SnSe", "space_group": "Pnma", "property": "the thermal expansion, the Grüneisen parameter, and the volume and bulk modulus when warm", "method": {"name": "quasi-harmonic phonons, starting from the crystal as relaxed in r²SCAN+rVV10", "program": "The DFT code; the learned potential PET-OMAD; the learned potential PET-MAD; the learned potential PET-OMat", "settings": {"functional": "r2SCAN", "axes": false}, "run_in": "r²SCAN+rVV10", "in_general": "Phonons at a few wavevectors are calculated with the crystal pulled and pushed, after relaxing it in the chosen functional. Grüneisen's relation gives the expansion, at the volume of 0 K. Further anharmonicity and magnetic disorder are left out. For 50 simple crystals at 300 K, PBEsol and r²SCAN were typically 5–10% off measurement, and one time in ten a quarter off (Adachi, 2009; Corruccini and Gniewek, 1961; others). The DFT code gives the forces and stresses. Our own scripts take the compliance and the phonons by finite differences, and sum over the modes. Learned potentials, on structures that they relaxed, usually guide the choice of wavevectors and swelling.", "caveats": ["Here the full approximation takes each frequency as a straight line in the strain. In our test on seven cubic crystals, a fifth to a third of its rise over the first-order value came from that simplification."]}, "caution": "Some of these results are doubtful; see the notes after them.", "structure": {"cell": {"a": 11.528, "b": 4.121, "c": 4.576}, "sites": [["Sn", "4c", 0.1179, 0.25, 0.1161], ["Se", "4c", 0.3536, 0.25, 0.0145]], "relaxed_in": "r²SCAN+rVV10", "starting_structure": "a calculated one from the Materials Project"}, "values": {"mean_linear_thermal_expansion_at_300_K_by_r²SCAN+rVV10_in_10⁻⁶/K": null, "mean_linear_thermal_expansion_from_300_to_1000_K_by_r²SCAN+rVV10_in_10⁻⁶/K": null, "mean_Grüneisen_parameter_at_300_K_by_r²SCAN+rVV10": null, "thermal_pressure_coefficient_at_300_K_by_r²SCAN+rVV10_in_MPa/K": null, "Reuss_bulk_modulus_at_300_K_by_r²SCAN+rVV10_in_GPa": null, "heat_capacity_at_constant_pressure_at_300_K_by_r²SCAN+rVV10_in_J/(K·mol_of_atoms)": null, "volume_at_300_K_with_vibrations_by_r²SCAN+rVV10_in_Å³_per_atom": null, "mean_linear_thermal_expansion_at_300_K_in_the_full_quasi-harmonic_approximation_by_r²SCAN+rVV10_in_10⁻⁶/K": null, "share_of_the_positive_part_of_the_expansion_at_300_K_that_modes_with_a_negative_Grüneisen_parameter_cancel_by_r²SCAN+rVV10_in_%": null}, "notes_on_the_results": {"notes": ["Thermal expansion, quasi-harmonic to first order, in the DFT code with r²SCAN+rVV10. The expansion isn't settled, since no other superlattice bears this one out. The numbers that follow may be far off, and aren't counted as results. The phonons are frozen waves at the 9 distinct wavevectors of a superlattice 14.2 Å across, in supercells of up to 32 atoms, with the crystal pulled and pushed by up to 0.8%. The modes that bend and part the layers lie in a small part of the zone, so our own scripts interpolate the force constants to a dense mesh, leaving out the long-range field of any polar mode. A superlattice 8.2 Å across was passed over, since its interpolated modes dip too low. A superlattice 11.5 Å across was passed over, since its interpolated modes dip too low.", "At 300 K the mean linear coefficient is 11.3 × 10⁻⁶/K. The mean coefficient is 10.4 at 100 K, 11.1 at 200 K, 11.4 at 400 K, 11.4 at 500 K, 11.4 at 700 K, 11.4 at 1000 K and 11.4 at 1300 K, and averages 11.4 from 300 to 1000 K. The modes and the stiffness are kept as at 0 K, so a real crystal's coefficient usually rises further when hot.", "At 300 K the coefficient is the mean Grüneisen parameter, 0.65, times the heat capacity, 1.48 J/(K cm³), over three times the bulk modulus, 28.6 GPa by Reuss's bound, all at the volume that zero-point motion gives at 0 K. The first two multiply to the thermal pressure coefficient, by which the pressure rises at fixed volume: 0.97 MPa/K. The full quasi-harmonic approximation, which lets the crystal soften as it swells, gives 12.4 × 10⁻⁶/K, and in insulators tends to overshoot. Here the full approximation takes each frequency as a straight line in the strain. In our test on seven cubic crystals, a fifth to a third of its rise over the first-order value came from that simplification.", "The lowest third of the modes, at 51 cm⁻¹ on average and with 71% of their kinetic energy on Sn, have a Grüneisen parameter of 1.21, and add 7.1 × 10⁻⁶/K to the mean coefficient. For the middle third (110 cm⁻¹, 54% on Se) those are 0.52 and 3.0, and for the highest (161 cm⁻¹, 67% on Se) 0.21 and 1.2. Each parameter may be off by 0.4 or more. Modes with a negative Grüneisen parameter cancel 3% of what the rest adds.", "Zero-point motion changes the static crystal's volume by +0.17%, and warming to 300 K by a further +0.88%, which makes 27.46 Å³ per atom. That takes the bulk modulus from the static crystal's 28.9 GPa to 26.9. The heat capacity at 300 K is 24.3 J/(K·mol of atoms) at constant volume, and 24.5 at constant pressure.", "The calculated modes' frequencies follow, in cm⁻¹ at the volume of 0 K, with each one's Grüneisen parameter under an even pressure in brackets. At Γ: 35 (1.63), 36 (2.42), 52 (−0.63), 54 (4.35), 58 (0.28), 61 (−0.76), 70 (0.85), 77 (−0.18), 77 (1.15), 119 (−0.97), 126 (−0.32), 135 (0.00), 135 (−0.61), 141 (0.35), 145 (−0.43), 150 (0.32), 150 (1.03), 152 (−0.51), 159 (−0.31), 160 (−0.11), 193 (0.06). At q = (0, 0, 1/4): 30 (1.88), 36 (1.72), 37 (2.39), 39 (3.06), 45 (2.40), 45 (2.62), 53 (0.17), 57 (0.99), 71 (0.85), 78 (1.41), 79 (0.81), 82 (1.60), 134 (0.03), 137 (−0.23), 138 (0.27), 140 (0.24), 144 (0.39), 145 (0.61), 153 (−0.16), 156 (0.76), 168 (−0.09), 168 (−0.16), 189 (0.08), 193 (0.14). At q = (0, 0, 1/2): 2 × 41 (2.27), 2 × 51 (1.20), 2 × 52 (2.35), 2 × 56 (2.23), 2 × 76 (1.73), 2 × 87 (1.96), 2 × 140 (0.19), 2 × 144 (0.43), 2 × 147 (0.48), 2 × 159 (0.37), 2 × 175 (0.04), 2 × 189 (0.09). At q = (1/2, 1/4, 0): 2 × 39 (1.88), 2 × 42 (1.03), 2 × 60 (0.52), 2 × 70 (0.17), 2 × 75 (1.43), 2 × 86 (0.78), 2 × 137 (0.10), 2 × 146 (0.06), 2 × 152 (0.75), 2 × 155 (0.09), 2 × 160 (−0.02), 2 × 185 (0.30). At q = (1/2, 1/4, 1/4): 2 × 38 (1.27), 2 × 44 (1.72), 2 × 58 (0.55), 2 × 72 (0.26), 2 × 78 (1.15), 2 × 81 (1.45), 2 × 133 (−0.39), 2 × 142 (0.27), 2 × 149 (0.21), 2 × 152 (0.32), 2 × 164 (0.17), 2 × 178 (0.19). At q = (1/2, 1/4, 1/2): 2 × 40 (1.66), 2 × 46 (1.38), 2 × 59 (0.70), 2 × 67 (0.72), 2 × 76 (1.06), 2 × 77 (1.13), 2 × 138 (0.03), 2 × 143 (0.22), 2 × 145 (0.23), 2 × 152 (0.32), 2 × 165 (0.17), 2 × 173 (0.10). At q = (0, 1/2, 0): 2 × 50 (1.20), 2 × 52 (0.77), 2 × 70 (0.16), 2 × 72 (0.27), 2 × 88 (1.52), 2 × 95 (1.63), 2 × 143 (0.41), 2 × 147 (0.38), 2 × 153 (0.26), 2 × 161 (0.27), 2 × 171 (0.38), 2 × 173 (0.22). At q = (0, 1/2, 1/4): 2 × 49 (0.37), 2 × 52 (1.20), 2 × 64 (0.43), 2 × 67 (0.50), 2 × 85 (0.50), 2 × 89 (0.97), 2 × 139 (0.25), 2 × 143 (0.41), 2 × 144 (0.12), 2 × 154 (0.18), 2 × 159 (0.05), 2 × 170 (0.33). At q = (0, 1/2, 1/2): 2 × 49 (0.29), 2 × 52 (0.63), 2 × 60 (0.92), 2 × 62 (1.84), 2 × 79 (−0.59), 2 × 88 (0.15), 2 × 124 (−0.67), 2 × 130 (−0.38), 2 × 143 (0.23), 2 × 146 (0.10), 2 × 151 (0.16), 2 × 164 (0.31). Here q is in the reciprocal axes of the conventional cell.", "In DFT the crystal is stable at the wavevectors that were calculated, at the volume that it has at rest, and hasn't been tested elsewhere. It is stable throughout the zone in the learned potentials PET-OMAD, PET-MAD and PET-OMat, on structures that the potentials relaxed and DFT didn't. Left out are defects, melting and other changes of phase, and any anharmonicity beyond the modes' shift with strain. In our test in r²SCAN+rVV10 on four simple layered crystals, none of them a halide, the mean coefficient was up to 15% off the measured one, and an axis's up to a third."], "on_the_method": {"caveats": ["In DFT the crystal is stable at the wavevectors that were calculated, at the volume that it has at rest, and hasn't been tested elsewhere. It is stable throughout the zone in the learned potentials PET-OMAD, PET-MAD and PET-OMat, on structures that the potentials relaxed and DFT didn't. Left out are defects, melting and other changes of phase, and any anharmonicity beyond the modes' shift with strain. In our test in r²SCAN+rVV10 on four simple layered crystals, none of them a halide, the mean coefficient was up to 15% off the measured one, and an axis's up to a third."]}}, "run_times": {"this_calculation": ["The learned potential PET-OMAD, relaxation, and quasi-harmonic phonons in supercells (8-atom unit cell): 54 s on 4 vCPUs (Intel Xeon).", "The learned potential PET-MAD, relaxation, and quasi-harmonic phonons in supercells (8-atom unit cell): 59 s on 4 vCPUs (Intel Xeon).", "The learned potential PET-OMat, relaxation, and quasi-harmonic phonons in supercells (8-atom unit cell): 55 s on 4 vCPUs (Intel Xeon).", "r²SCAN+rVV10 single point, 34 runs (8 atoms, 100 k-points): 30 s to 3.7 min each on 4 vCPUs, summing to 57 min.", "r²SCAN+rVV10 single point, 74 runs: from 53 s (16 atoms, 60 k-points) to 6.2 min (32 atoms, 28 k-points) on 16 vCPUs, summing to 3.6 h.", "Together these used 62 vCPU-hours."]}}